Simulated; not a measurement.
{"formula": "BaAl4As2O12", "space_group": "I4/m", "property": "band gap under pressure", "method": {"name": "r²SCAN, from cells of slightly less and more volume with the shape and atoms relaxed, at 0 K", "program": "dft", "known_error": "In our tests of r²SCAN on nine mostly stiff crystals without moments, the gap's dE/d ln V was on average 1.0 eV from the measured one and its dE/dP 7 meV per GPa, though a soft crystal's error per GPa can be many times that."}, "notes": ["The remaining notes are on the crystal's structure and ground state.", "The gap in r²SCAN is typically 20 to 30% too narrow, by our tests."], "structure": {"cell": {"a": 9.646, "c": 8.463}, "sites": [["Ba", "4e", 0, 0, 0.2157], ["Al", "16i", 0.1499, 0.337, 0.1653], ["As", "8h", 0.1672, 0.6505, 0], ["O", "8h", 0.1565, 0.1989, 0], ["O", "8h", 0.1613, 0.4641, 0], ["O", "16i", 0.0429, 0.6681, 0.1625], ["O", "16i", 0.153, 0.2049, 0.3387]], "relaxed_in": "r²SCAN", "starting_structure": "a guess, made by putting other elements into another crystal's structure, and relaxing or resizing it with learned potentials"}, "values": {"gap_slope_with_pressure_meV_per_GPa": 54.2, "gap_slope_with_log_volume_eV": -9.63, "least_direct_gap_slope_with_log_volume_eV": -9.63, "hydrostatic_bulk_modulus_GPa": 178}, "ground_state": {"method": "r²SCAN", "program": "dft", "energy_above_hull_meV_per_atom": 0, "band_gap_eV": 4.72, "magnetic_order": "none"}, "notes_on_the_results": {"notes": ["With 2% less and more volume (steps of 0.02 in ln V), and the shape and atoms relaxed, the pressure changes by +3.71 and −3.39 GPa, which is a bulk modulus of 178 GPa. Each 1% of volume changes a by 0.38% and c by 0.24%.", "The r²SCAN gap changes by +194 meV when squeezed and by −191 meV when stretched, so dE/d ln V is −9.63 eV and dE/dP is 54.2 meV per GPa.", "The gap stays direct, so the least direct gap has nearly the same slope."]}, "run_times": {"this_property": ["r²SCAN relaxation in a fixed cell, 5 runs (38 atoms, 96 k-points): from 17 s (2 steps) to 35 s (5 steps) on 16 vCPUs (AMD EPYC), summing to 1.9 min.", "r²SCAN single point with band energies, 3 runs (38 atoms, 3×3×3 k-mesh, bands at 32 k-points): 12 to 14 s each on 16 vCPUs (AMD EPYC), summing to 39 s.", "Together these used 40 vCPU-minutes."]}}